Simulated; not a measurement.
{"formula": "C6H34B20N2O2", "space_group": "P-1", "property": "refractive index and optical absorption", "method": {"name": "r²SCAN+rVV10 by independent particles, moved to HSE06's gap, without excitons, local fields, phonons or spin–orbit coupling", "program": "dft", "known_error": "In our tests on three crystals of molecules or rare-gas atoms the refractive index was 6 to 9% too high, partly because their relaxed cells are denser than the measured ones."}, "notes": ["The onsets rest on HSE06's gap, which is too narrow in such crystals, and leave out excitons, which lower a real edge and so take back much of that error, or reverse it. In our two tests, that gap lay 0.3 and 0.4 eV above the measured edge of absorption.", "Coordinates of k are in the reciprocal axes of the conventional cell.", "The remaining notes are on the crystal's structure and ground state.", "In a crystal of molecules, the gap in r²SCAN+rVV10 was typically 35 to 45% narrower than by G₀W₀ in our tests."], "structure": {"cell": {"a": 6.846, "b": 8.328, "c": 10.349, "alpha": 75.98, "beta": 86.15, "gamma": 76.45}, "sites": [["C", "2i", 0.0159, 0.2088, 0.1836], ["C", "2i", 0.1244, 0.8092, 0.9132], ["C", "2i", 0.1454, 0.3334, 0.1353], ["H", "2i", -0.0175, 0.2364, 0.5499], ["H", "2i", 0.0358, 0.8614, 0.9917], ["H", "2i", 0.0535, 0.4598, 0.1373], ["H", "2i", 0.0912, 0.5587, 0.6169], ["H", "2i", 0.106, 0.0441, 0.6149], ["H", "2i", 0.1103, 0.2475, 0.8274], ["H", "2i", 0.1445, 0.1376, 0.4561], ["H", "2i", 0.2119, 0.6847, 0.9635], ["H", "2i", 0.1957, 0.3348, 0.0327], ["H", "2i", 0.1906, 0.7642, 0.2883], ["H", "2i", 0.2245, 0.8906, 0.8656], ["H", "2i", 0.2736, 0.3067, 0.1999], ["H", "2i", 0.2695, 0.422, 0.3752], ["H", "2i", 0.3516, 0.8473, 0.5223], ["H", "2i", 0.4144, 0.5281, 0.8036], ["H", "2i", 0.4625, 0.8466, 0.0512], ["H", "2i", 0.4979, 0.0427, 0.2653], ["B", "2i", 0.2352, 0.4447, 0.6275], ["B", "2i", 0.2588, 0.2663, 0.764], ["B", "2i", 0.2791, 0.2357, 0.5976], ["B", "2i", 0.3495, 0.3964, 0.4786], ["B", "2i", 0.366, 0.747, 0.3025], ["B", "2i", 0.4148, 0.4154, 0.7509], ["B", "2i", 0.461, 0.7815, 0.4463], ["B", "2i", 0.4717, 0.1083, 0.7131], ["B", "2i", 0.4894, 0.2089, 0.836], ["B", "2i", 0.4977, 0.5612, 0.4206], ["O", "2i", 0.0236, 0.1256, 0.2994], ["N", "2i", 0.1216, 0.1571, 0.5511]], "relaxed_in": "r²SCAN+rVV10", "starting_structure": "a measured one from the Crystallography Open Database"}, "values": {"refractive_index_at_long_wavelengths": 1.79, "electronic_permittivity": 3.2, "refractive_index_at_589_nm": 1.83, "refractive_index_at_589_nm_by_polarisation": {"at 52° from b": 1.73, "at 37° from a": 1.8, "at 42° from c": 1.95}, "birefringence_at_long_wavelengths": 0.189, "birefringence_at_589_nm": 0.225, "abbe_number": 26, "onset_of_direct_absorption_at_1_per_μm_eV": 4.07, "onset_above_band_gap_eV": 0.17, "onset_of_direct_absorption_at_10_per_μm_eV": 4.35, "direct_absorption_at_589_nm_per_μm": 0, "efficiency_of_an_ideal_solar_cell_0.5_μm_thick_by_direct_absorption_percent": 0.0}, "ground_state": {"method": "r²SCAN+rVV10", "program": "dft", "energy_above_hull_meV_per_atom": 183, "magnetic_order": "none"}, "notes_on_the_results": {"notes": ["Every transition is moved up by 0.67 eV, which makes the least direct gap 3.96 eV, as in HSE06. The band gap in HSE06 is 3.90 eV, and without phonons nothing is absorbed between the two.", "The transition across r²SCAN+rVV10's least direct gap, at a point near k = (−0.19, 0.23, 0.17), is forbidden or nearly so: its Kane energy 2|p|²/m is under 0.01 eV. The first transition at that point whose mean Kane energy is 1 eV or more lies 0.48 eV higher.", "Some polarisation reaches 1 per μm at 4.05 eV, and at 5.02 eV all of them do, a spread of 0.97 eV. The first polarisation lies at 49° from a and the last at 43° from b, 70° apart. In between, the strongest absorption falls back to 0.00 per μm, at 4.22 eV.", "Up to 11 eV, the mean ε₂, smoothed by 0.1 eV, has 5 peaks, of which the lowest in energy and the most prominent are 2.3 at 4.5 eV, 2.9 at 5.8 eV, 2.6 at 6.8 eV and 4.7 at 9.9 eV.", "The remaining notes are on the crystal's structure and ground state.", "Its volume ends 8% smaller than in the measured structure from which it began. The calculation leaves out thermal and zero-point expansion."]}, "run_times": {"this_property": ["HSE06 single point with band energies (64 atoms, 12 k-points, bands at 7 k-points): 24 s on 16 vCPUs (AMD EPYC).", "r²SCAN+rVV10 single point with independent-particle optics (64 atoms, 36 k-points, 213 bands, k·p interpolation between the k-points): 40 s on 16 vCPUs (AMD EPYC).", "r²SCAN+rVV10 single point with independent-particle optics (64 atoms, 36 k-points, 1 k-point for the optics, 87 empty bands): 23 s on 16 vCPUs (AMD EPYC).", "Together these used 23 vCPU-minutes."]}}